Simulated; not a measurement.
{"material": "A free film of non-polar orthorhombic (Pbcn) Hf0.5Zr0.5O2 with (101) faces, 7 layers of cations thick, at its crystal's own lattice, bare", "series": ["A free film of non-polar orthorhombic (Pbcn) Hf0.5Zr0.5O2 with (101) faces, at its crystal's own lattice, bare. What changes is the thickness.", "A free film of Hf0.5Zr0.5O2 with faces that come from the fluorite cube's {110}, 7 layers of cations thick, at its crystal's own lattice, bare. What changes is the phase and its face.", "A free film of a compound in the phase non-polar orthorhombic (Pbcn) with (101) faces, 7 layers of cations thick, at its crystal's own lattice, bare. What changes is the compound."], "method": "Plane-wave PAW DFT in VASP 6.6.1, with static nuclei and a 600 eV cutoff, on a neutral periodic film of Hf7Zr7O28 with 14 Å of vacuum and a dipole correction. It was cut from the crystal's r²SCAN+rVV10 structure (indexed on a cell of 4.949, 5.694 and 5.209 Å at 90.0°, 90.0° and 90.0°), with a face of 5.694 × 7.185 Å at 90.0°. Hf and Zr fill alternate planes, which cross the film. Energies are on a 2×1 k-mesh that is shifted off Γ. Levels are on a 2×2 one with Γ, which can miss a band's edge, and so are HSE06's energies, as differences from r²SCAN+rVV10's. One-shot HSE06 is HSE06's energy and levels on r²SCAN+rVV10's orbitals, without self-consistency. There is no vibrational energy, substrate or electrode. The learned potential PET-MAD, with an electrostatic term of ours, relaxed 852 arrangements of a face on 3 cuts of the crystal, with the inside held, and then 45 whole films. It also relaxed 22 starts made from the forms that like films take at another thickness or strain, in a smaller cell or in a like compound, or from its own with Hf and Zr exchanged. With steps from PET-MAD, r²SCAN+rVV10 relaxed 2 structures, and this is the lowest that keeps the phase. The others ended +0.18 eV from it. No larger cell was searched, and no other phase unless this film or a like one fell into it. Every atom was free, with no symmetry. The other functionals' values are single points on that structure and on its crystal's. By our own marks, a film keeps its phase if at most a twentieth of its middle layers' bonds break, as few are new, and as vectors they lie within 0.35 Å of the crystal's on average. A bond that moves by over 1.2 Å counts as broken.", "known_errors": ["r²SCAN+rVV10's bare surface energies, as means over Wulff shapes, against 17 measured on oxides, nearly all by calorimetry on powders: 28% off on average (our mark is 25%), and 7 are too large in size; the changes between them are 79% off (mark 50%), and 37 of 49 go the right way. This missed our marks. The measurements disagree too: monoclinic ZrO2 has 3.45 J/m² by its heat of solution (Radha et al., 2009), and 1.93 by that of adsorbing water (Drazin and Castro, 2015).", "r²SCAN+rVV10's shifts of the outer atoms, against 18 from diffraction on TiO2, Al2O3, MgO and ZnO: 64% off on average (our mark is 40%), and 12 are too large in size; 16 of 18 have the right sign. This missed our marks.", "The crystals' ionisation energies in HSE06, one-shot or self-consistent, against 9 from photoemission on oxides and GaN: 7% off on average (our mark is 10%), and 3 are too large in size; the changes between them are 71% off (mark 50%), and 24 of 27 go the right way. This missed our marks.", "A search with twice the effort, from another seed, found a lower form, by over 0.02 J/m², in 0 of 40 bare films that keep their phase. The largest gain was 0.00 J/m², or 0% of their mean surface energy.", "The records give the forms so found, but a film with no such start may have missed as much.", "In PBEsol, Quantum ESPRESSO's energies for each area differ from VASP's by 1.1% on average, in 82 of our bare films.", "On average over the 306 of our bare Hf0.5Zr0.5O2 films that had both, one-shot HSE06 differs from self-consistent HSE06 by 0.2% in the energy for each area, +0.05 eV (+0.6%) in the ionisation energy and +0.13 eV (+2.4%) in the gap."], "thickness_at_the_crystal's_density_nm": 1.26, "r²SCAN+rVV10_phase": "Of the 54 bonds that its middle has as cut, it has broken 2, and it has made 2 new. As vectors they lie 0.24 Å from the crystal's. The coordination there is 5.8. So it keeps its phase.", "energies": {"about": "The film's energy over that of its crystal, for the area of its two faces, so it's their mean.", "surface_energy_J_per_m2": {"r²SCAN+rVV10": 1.81, "r²SCAN": 1.611, "PBEsol": 1.488, "LDA": 1.691, "one-shot HSE06": 1.551, "HSE06": 1.545, "spread_as_percent_of_the_main_value": 18}, "the_compound's_usual_phase": "monoclinic (P2₁/c)", "the_film's_energy_over_that_phase's_crystal_meV_per_cation": {"r²SCAN+rVV10": 792.3, "r²SCAN": 695.2, "PBEsol": 689.2, "LDA": 811.5, "one-shot HSE06": 647.8, "HSE06": 647.8}, "its_own_crystal's_part_of_that_meV_per_cation": {"r²SCAN+rVV10": 131.9, "r²SCAN": 107.4, "PBEsol": 146.2, "LDA": 194.4, "one-shot HSE06": 82.2, "HSE06": 84.1}}, "r²SCAN+rVV10_stress": {"about": "The film's stress beyond its crystal's, as the mean of its two faces. It's positive where a face would shrink, and x is along the cell's first axis.", "surface_stress_N_per_m": {"xx": 2.85, "yy": 5.75, "xy": 0.0}}, "levels_eV": {"the_top's_vacuum_over_the_bottom's": {"r²SCAN+rVV10": 0.0, "r²SCAN": 0.0, "PBEsol": 0.0, "LDA": 0.0, "HSE06": 0.0}, "about_the_edges": "Against the vacuum beside each face. The film's own edges are its last filled and first empty levels, wherever in the film they lie. The crystal's edges are those of the bulk, placed by the mean potential at the middle layers' cations, so they leave out surface states and confinement.", "the_film's_own_edges": {"r²SCAN+rVV10": {"top": {"ionisation_energy": 6.74, "electron_affinity": 2.41}, "bottom": {"ionisation_energy": 6.74, "electron_affinity": 2.41}, "gap": 4.32}, "one-shot HSE06": {"top": {"ionisation_energy": 7.48, "electron_affinity": 1.98}, "bottom": {"ionisation_energy": 7.48, "electron_affinity": 1.98}, "gap": 5.5}, "HSE06": {"top": {"ionisation_energy": 7.43, "electron_affinity": 2.06}, "bottom": {"ionisation_energy": 7.43, "electron_affinity": 2.06}, "gap": 5.36}}, "the_crystal's_edges": {"r²SCAN+rVV10": {"top": {"ionisation_energy": 7.07, "electron_affinity": 1.94}, "bottom": {"ionisation_energy": 7.07, "electron_affinity": 1.94}, "gap": 5.12}, "one-shot HSE06": {"top": {"ionisation_energy": 7.82, "electron_affinity": 1.49}, "bottom": {"ionisation_energy": 7.82, "electron_affinity": 1.49}, "gap": 6.33}, "HSE06": {"top": {"ionisation_energy": 7.8, "electron_affinity": 1.57}, "bottom": {"ionisation_energy": 7.8, "electron_affinity": 1.57}, "gap": 6.23}}}, "r²SCAN+rVV10_structure": {"about": "Coordinations are Hoppe's effective ones, with their weighted bond lengths. An anion's charge is Bader's, with its hydrogens'. A face's anions are those down to 1.2 Å under its outer layer of cations.", "space_group_within_0.05_A": "P2", "its_cut_leaves_two_like_faces": true, "the_crystal": {"coordination": 5.8, "bond_A": 2.089, "bader_charge_e": 2.68, "anions": ["8 O on 3 cations at 2.10 Å, -1.34 e"]}, "layers_of_cations_from_the_top": {"coordination": [5.0, 5.4, 5.8, 5.9, 5.8, 5.4, 5.0], "bond_A": [2.084, 2.106, 2.081, 2.089, 2.081, 2.105, 2.084], "bader_charge_e": [2.61, 2.65, 2.66, 2.67, 2.66, 2.65, 2.61]}, "spacings_between_them_A": [1.244, 2.062, 1.74, 1.74, 2.062, 1.244], "their_changes_from_the_crystal's_percent": [-30.7, 14.9, -3.0, -3.0, 14.9, -30.7], "each_face's_anions_and_any_foreign_ones_inside": {"top": ["2 O on 2 cations at 2.01 Å, -1.26 e", "3 O on 3 cations at 2.14 Å, -1.32 e"], "bottom": ["2 O on 2 cations at 2.01 Å, -1.26 e", "3 O on 3 cations at 2.13 Å, -1.32 e"]}, "cell_A": [[5.694, 0.0, 0.0], [0.0, 7.185, 0.0], [0.0, 0.0, 25.5]], "fractional_positions": {"O": "0.1285 0.0148 0.7259; 0.5726 0.1643 0.7105; 0.0012 0.4973 0.7096; 0.4418 0.5460 0.6993; 0.8515 0.7914 0.6602; 0.3762 0.8648 0.6443; 0.9294 0.2502 0.6349; 0.4173 0.2593 0.6258; 0.1134 0.5676 0.5906; 0.6096 0.5826 0.5784; 0.6157 0.9817 0.5647; 0.1076 0.0141 0.5558; 0.9010 0.3059 0.5130; 0.4020 0.3247 0.5086; 0.4020 0.7205 0.4913; 0.9008 0.7395 0.4870; 0.1076 0.0311 0.4440; 0.6157 0.0636 0.4352; 0.6096 0.4627 0.4215; 0.1133 0.4777 0.4093; 0.4172 0.7863 0.3742; 0.9291 0.7949 0.3651; 0.3763 0.1806 0.3556; 0.8516 0.2540 0.3397; 0.4419 0.4994 0.3007; 0.0013 0.5479 0.2904; 0.5725 0.8812 0.2894; 0.1283 0.0305 0.2741", "Zr": "0.2439 0.2653 0.6980; 0.7248 0.5090 0.6530; 0.3142 0.7872 0.5674; 0.8145 0.0226 0.5000; 0.3141 0.2582 0.4325; 0.7250 0.5362 0.3469; 0.2439 0.7800 0.3020", "Hf": "0.1642 0.7572 0.6977; 0.6778 0.0394 0.6451; 0.1708 0.2988 0.5690; 0.6785 0.5226 0.5000; 0.1707 0.7465 0.4310; 0.6779 0.0059 0.3548; 0.1643 0.2881 0.3022"}}, "run_times": ["a crystal's r²SCAN+rVV10 relaxation in VASP, with steps from PET-MAD, 5 runs (12 to 24 atoms): 246 to 776 s each on 16 vCPUs (AMD EPYC, Intel Xeon).", "a search of the faces with the learned potential PET-MAD, 3 runs (42 atoms): 304 to 391 s each on 16 vCPUs (AMD EPYC).", "a film's r²SCAN+rVV10 relaxation in VASP, with steps from PET-MAD, 2 runs (42 atoms): 347 to 461 s each on 16 vCPUs (AMD EPYC, Intel Xeon).", "relaxations with the learned potential PET-MAD, 3 runs (42 atoms): 34 to 75 s each on 8 vCPUs (AMD EPYC).", "a film's single points in VASP, in r²SCAN+rVV10, r²SCAN, PBEsol and the LDA, with Bader's charges by critic2 (42 atoms): 605 s on 16 vCPUs (AMD EPYC).", "a film's one-shot HSE06 single point in VASP, after one in r²SCAN+rVV10 (42 atoms): 773 s on 16 vCPUs (AMD EPYC).", "a film's HSE06 single point in VASP, after one in r²SCAN+rVV10 (42 atoms): 3,359 s on 32 vCPUs (AMD EPYC).", "a crystal's single points in VASP, in r²SCAN+rVV10, r²SCAN, PBEsol and the LDA, with Bader's charges by critic2 (12 atoms): 194 s on 8 vCPUs (Intel Xeon).", "a crystal's one-shot HSE06 single point in VASP, after one in r²SCAN+rVV10, 3 runs (12 atoms): 189 to 210 s each on 8 vCPUs (AMD EPYC, Intel Xeon).", "a crystal's HSE06 single point in VASP, after one in r²SCAN+rVV10, 3 runs (12 atoms): 631 to 1,028 s each on 32 vCPUs (AMD EPYC, Intel Xeon).", "a crystal's single points in VASP, in r²SCAN+rVV10, r²SCAN, PBEsol and the LDA, with Bader's charges by critic2, 2 runs (12 atoms): 199 to 322 s each on 16 vCPUs (AMD EPYC, Intel Xeon)."]}